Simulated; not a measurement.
{"series": "On chlorides, heavier halides and chlorinated surfaces, a metal atom takes 2 acnac in exchange for the surface's halide", "what_changes": "the surface", "about": "These values are gathered from the members' own records, and the series may have further members that aren't given here. A pair of members is compared in the methods that have both. The methods disagree on it if two put it in opposite orders, each by more than any stated margin, and it's otherwise too close to tell if one is within that margin. Signs are counted likewise. A percentage is null where the mean size is within the margin. Agreement between methods doesn't show that they're right.", "quantities": [{"quantity": "the energy to take up the last ligand from its acid, in eV", "methods_and_checks": ["A model of a step in thermal atomic layer etching. Materials and reagents are varied systematically, so this pair needn't be a known or workable etch. Each value is the energy of its equation's right side less the left, so a large positive one is a very unfavourable step. What isn't in square brackets is a gas. Each gas is the one written molecule, though some would condense or form dimers, as those of Al and Ga do strongly. Plane-wave PAW DFT, with no zero-point terms. Learned potentials proposed the structures, r²SCAN+rVV10 converged them, and any other method is a single point on those. RPBE has no dispersion term, so can put a state that dispersion binds, as it does a large adsorbed molecule, far too high. This sort missed our check against the temperatures at which chlorosilanes and TiCl₄ begin to etch fluoride powders, which tests only an order. Over 17 cases, the energy of an atom's whole removal from one flat face in r²SCAN+rVV10 put 28 of 38 like pairs (74%) in the measured order, where the mark was 75% and chance gives 50%. Those cases rest on seven slabs, and no other ligand or sort of surface was tested. With two or more ligands on the atom, one search alone can miss a far lower form. "], "members": [{"member": "CuCl₂(001)", "note": "[Cu with 1 acnac] + Hacnac → [Cu with 2 acnac] + HCl. On the surface CuC₁₀H₁₆N₂O₂ is held as a cation, with a Bader charge of +0.9. With 2 acnac, the Cu atom has moved 4.6 Å from its site, and is already partly removed. On the surface the Cu ion changes its valence. In the surface with 2 acnac on its Cu atom and 2 Cl fewer, the gap has all but closed in r²SCAN+rVV10, and the methods can differ much over that. acnac is 4-iminopent-2-en-2-olate. HSE06-D3(BJ), RPBE and rev-vdW-DF2 are less sure here. Its own record lists a doubt.", "r²SCAN+rVV10": 0.01, "HSE06-D3(BJ)": 0.92, "rev-vdW-DF2": -0.07, "RPBE": 0.08}, {"member": "GaN(0001), with three Cl for every four top Ga atoms", "note": "[Ga with 1 acnac] + Hacnac → [Ga with 2 acnac] + HCl. With 1 acnac, 5 of the surface's own Cl have gone to new sites, and that state's energy includes this, on which the methods can differ much. On the surface GaC₁₀H₁₆N₂O₂ is held as a cation, with a Bader charge of +0.8. With 2 acnac, the Ga atom has moved 5.1 Å from its site, and is already partly removed, with no bond left to the N of the crystal. acnac is 4-iminopent-2-en-2-olate. By a learned potential, the surface with 2 acnac on its Ga atom and 2 Cl fewer is metastable by about 2.5 eV. Its own record lists a doubt.", "r²SCAN+rVV10": 2.52, "HSE06-D3(BJ)": 2.69, "rev-vdW-DF2": 2.28, "RPBE": 1.64, "ωB97M-V": 2.6}, {"member": "LaCl₃(10-10)", "note": "[La with 1 acnac] + Hacnac → [La with 2 acnac] + HCl. acnac is 4-iminopent-2-en-2-olate.", "r²SCAN+rVV10": 0.04, "HSE06-D3(BJ)": 0.04, "rev-vdW-DF2": 0.06, "RPBE": 0.79, "ωB97M-V": -0.09}, {"member": "MgCl₂(10-14)", "note": "[Mg with 1 acnac] + Hacnac → [Mg with 2 acnac] + HCl. acnac is 4-iminopent-2-en-2-olate.", "r²SCAN+rVV10": 0.18, "HSE06-D3(BJ)": 0.24, "rev-vdW-DF2": 0.21, "RPBE": 1.01, "ωB97M-V": 0.07}, {"member": "MnCl₂(10-14)", "note": "[Mn with 1 acnac] + Hacnac → [Mn with 2 acnac] + HCl. acnac is 4-iminopent-2-en-2-olate. Its own record lists a doubt.", "r²SCAN+rVV10": 0.35, "HSE06-D3(BJ)": 0.46, "rev-vdW-DF2": 0.41, "RPBE": 1.23, "ωB97M-V": 0.3}, {"member": "NiCl₂(10-14)", "note": "[Ni with 1 acnac] + Hacnac → [Ni with 2 acnac] + HCl. acnac is 4-iminopent-2-en-2-olate.", "r²SCAN+rVV10": 0.12, "HSE06-D3(BJ)": 0.25, "rev-vdW-DF2": 0.18, "RPBE": 0.97}, {"member": "chlorinated monoclinic HfO₂(-111), with 9.2 Cl per nm²", "note": "[Hf with 1 acnac] + Hacnac → [Hf with 2 acnac] + HCl. It starts from a rebuilt surface, 0.76 eV below the prepared one in r²SCAN+rVV10, in which the Hf atom has already come out onto the surface, 3.2 Å from its site, and has 5 Cl and 1 O as neighbours. Some O and Cl have also changed sites. With 2 acnac, 1 of the surface's own O has changed site. That state's energy includes this, on which the methods can differ much. With 2 acnac, the Hf atom has moved 3.0 Å from its place in the rebuilt surface. acnac is 4-iminopent-2-en-2-olate. Its own record lists a doubt.", "r²SCAN+rVV10": -0.22, "HSE06-D3(BJ)": -0.28, "rev-vdW-DF2": -0.09, "RPBE": 1.34, "ωB97M-V": -0.39}], "agreement": {"margin": 0.03, "all methods but RPBE": {"on_each_member's_sign": {"agree": 5, "disagree": 2}, "on_each_pair's_order": {"agree": 15, "disagree": 4, "too_close_to_tell": 2}}, "all methods": {"on_each_member's_sign": {"agree": 4, "disagree": 3}, "on_each_pair's_order": {"agree": 11, "disagree": 9, "too_close_to_tell": 1}}, "HSE06-D3(BJ) against r²SCAN+rVV10": {"on_each_member's_sign": {"agree": 6, "disagree": 0, "too_close_to_tell": 1}, "on_each_pair's_order": {"agree": 16, "disagree": 3, "too_close_to_tell": 2}, "mean_difference": 0.189, "mean_absolute_difference_as_percent_of_the_mean_size": 41.9, "mean_absolute_difference_in_changes_between_members_as_percent_of_their_mean_size": 36.7}, "rev-vdW-DF2 against r²SCAN+rVV10": {"on_each_member's_sign": {"agree": 6, "disagree": 0, "too_close_to_tell": 1}, "on_each_pair's_order": {"agree": 18, "disagree": 0, "too_close_to_tell": 3}, "mean_difference": -0.00286, "mean_absolute_difference_as_percent_of_the_mean_size": 18.0, "mean_absolute_difference_in_changes_between_members_as_percent_of_their_mean_size": 15.8}, "ωB97M-V against r²SCAN+rVV10": {"on_each_member's_sign": {"agree": 4, "disagree": 1}, "on_each_pair's_order": {"agree": 10, "disagree": 0}, "mean_difference": -0.076, "mean_absolute_difference_as_percent_of_the_mean_size": 16.3, "mean_absolute_difference_in_changes_between_members_as_percent_of_their_mean_size": 10.0}, "RPBE against r²SCAN+rVV10": {"on_each_member's_sign": {"agree": 5, "disagree": 1, "too_close_to_tell": 1}, "on_each_pair's_order": {"agree": 15, "disagree": 5, "too_close_to_tell": 1}, "mean_difference": 0.58, "mean_absolute_difference_as_percent_of_the_mean_size": 169.2, "mean_absolute_difference_in_changes_between_members_as_percent_of_their_mean_size": 100.0}}}, {"quantity": "the energy for the atom to leave with its ligands, in eV", "methods_and_checks": ["A model of a step in thermal atomic layer etching. Materials and reagents are varied systematically, so this pair needn't be a known or workable etch. Each value is the energy of its equation's right side less the left, so a large positive one is a very unfavourable step. What isn't in square brackets is a gas. Each gas is the one written molecule, though some would condense or form dimers, as those of Al and Ga do strongly. Plane-wave PAW DFT, with no zero-point terms. Learned potentials proposed the structures, r²SCAN+rVV10 converged them, and any other method is a single point on those. RPBE has no dispersion term, so can put a state that dispersion binds, as it does a large adsorbed molecule, far too high. This sort missed our check against the temperatures at which chlorosilanes and TiCl₄ begin to etch fluoride powders, which tests only an order. Over 17 cases, the energy of an atom's whole removal from one flat face in r²SCAN+rVV10 put 28 of 38 like pairs (74%) in the measured order, where the mark was 75% and chance gives 50%. Those cases rest on seven slabs, and no other ligand or sort of surface was tested. With two or more ligands on the atom, one search alone can miss a far lower form. "], "members": [{"member": "CuCl₂(001)", "note": "[Cu with 2 acnac] → [vacancy] + Cu(acnac)₂. On the surface CuC₁₀H₁₆N₂O₂ is held as a cation, with a Bader charge of +0.9. With 2 acnac, the Cu atom has moved 4.6 Å from its site, and is already partly removed. On the surface the Cu ion changes its valence. In the surface with 2 acnac on its Cu atom and 2 Cl fewer, the gap has all but closed in r²SCAN+rVV10, and the methods can differ much over that. HSE06-D3(BJ), RPBE and rev-vdW-DF2 are less sure here. Its own record lists a doubt.", "r²SCAN+rVV10": 2.03, "HSE06-D3(BJ)": 1.27, "rev-vdW-DF2": 2.23, "RPBE": 0.31}, {"member": "LaCl₃(10-10)", "note": "[La with 2 acnac] → [vacancy] + LaCl(acnac)₂.", "r²SCAN+rVV10": 4.8, "HSE06-D3(BJ)": 4.94, "rev-vdW-DF2": 4.31, "RPBE": 0.98, "ωB97M-V": 5.38}, {"member": "MgCl₂(10-14)", "note": "[Mg with 2 acnac] → [vacancy] + Mg(acnac)₂.", "r²SCAN+rVV10": 2.57, "HSE06-D3(BJ)": 2.64, "rev-vdW-DF2": 2.28, "RPBE": 0.17, "ωB97M-V": 2.8}, {"member": "MnCl₂(10-14)", "note": "[Mn with 2 acnac] → [vacancy] + Mn(acnac)₂. In r²SCAN+rVV10 another spin of Mn(acnac)₂ lies within 0.3 eV, which the other methods didn't calculate and may prefer. The Mn ion's spin changes, on which methods differ much. Its own record lists a doubt.", "r²SCAN+rVV10": 2.36, "HSE06-D3(BJ)": 3.02, "rev-vdW-DF2": 1.39, "RPBE": -0.58, "ωB97M-V": 3.45}, {"member": "NiCl₂(10-14)", "note": "[Ni with 2 acnac] → [vacancy] + Ni(acnac)₂. The Ni ion's spin changes, on which methods differ much.", "r²SCAN+rVV10": 2.26, "HSE06-D3(BJ)": 2.2, "rev-vdW-DF2": 1.3, "RPBE": -1.01}, {"member": "chlorinated monoclinic HfO₂(-111), with 9.2 Cl per nm²", "note": "[Hf with 2 acnac] → [vacancy] + HfCl₂(acnac)₂. It starts from a rebuilt surface, 0.76 eV below the prepared one in r²SCAN+rVV10, in which the Hf atom has already come out onto the surface, 3.2 Å from its site, and has 5 Cl and 1 O as neighbours. Some O and Cl have also changed sites. With 2 acnac, 1 of the surface's own O has changed site. That state's energy includes this, on which the methods can differ much. With 2 acnac, the Hf atom has moved 3.0 Å from its place in the rebuilt surface. Around the vacancy, 1 of the surface's own O has changed site. That state's energy includes this, on which the methods can differ much. Its own record lists a doubt.", "r²SCAN+rVV10": 2.32, "HSE06-D3(BJ)": 2.68, "rev-vdW-DF2": 1.82, "RPBE": -1.49, "ωB97M-V": 2.72}], "agreement": {"margin": 0.03, "all methods but RPBE": {"on_each_member's_sign": {"agree": 6, "disagree": 0}, "on_each_pair's_order": {"agree": 9, "disagree": 6}}, "all methods": {"on_each_member's_sign": {"agree": 3, "disagree": 3}, "on_each_pair's_order": {"agree": 7, "disagree": 8}}, "HSE06-D3(BJ) against r²SCAN+rVV10": {"on_each_member's_sign": {"agree": 6, "disagree": 0}, "on_each_pair's_order": {"agree": 13, "disagree": 2}, "mean_difference": 0.0683, "mean_absolute_difference_as_percent_of_the_mean_size": 12.5, "mean_absolute_difference_in_changes_between_members_as_percent_of_their_mean_size": 56.9}, "rev-vdW-DF2 against r²SCAN+rVV10": {"on_each_member's_sign": {"agree": 6, "disagree": 0}, "on_each_pair's_order": {"agree": 11, "disagree": 4}, "mean_difference": -0.502, "mean_absolute_difference_as_percent_of_the_mean_size": 20.9, "mean_absolute_difference_in_changes_between_members_as_percent_of_their_mean_size": 53.1}, "ωB97M-V against r²SCAN+rVV10": {"on_each_member's_sign": {"agree": 4, "disagree": 0}, "on_each_pair's_order": {"agree": 5, "disagree": 1}, "mean_difference": 0.575, "mean_absolute_difference_as_percent_of_the_mean_size": 19.1, "mean_absolute_difference_in_changes_between_members_as_percent_of_their_mean_size": 36.1}, "RPBE against r²SCAN+rVV10": {"on_each_member's_sign": {"agree": 3, "disagree": 3}, "on_each_pair's_order": {"agree": 10, "disagree": 5}, "mean_difference": -2.99, "mean_absolute_difference_as_percent_of_the_mean_size": 109.9, "mean_absolute_difference_in_changes_between_members_as_percent_of_their_mean_size": 101.6}}}, {"quantity": "the energy of the whole removal from this site, in eV", "methods_and_checks": ["A model of a step in thermal atomic layer etching. Materials and reagents are varied systematically, so this pair needn't be a known or workable etch. Each value is the energy of its equation's right side less the left, so a large positive one is a very unfavourable step. What isn't in square brackets is a gas. Each gas is the one written molecule, though some would condense or form dimers, as those of Al and Ga do strongly. Plane-wave PAW DFT, with no zero-point terms. Learned potentials proposed the structures, r²SCAN+rVV10 converged them, and any other method is a single point on those. RPBE has no dispersion term, so can put a state that dispersion binds, as it does a large adsorbed molecule, far too high. This sort missed our check against the temperatures at which chlorosilanes and TiCl₄ begin to etch fluoride powders, which tests only an order. Over 17 cases, the energy of an atom's whole removal from one flat face in r²SCAN+rVV10 put 28 of 38 like pairs (74%) in the measured order, where the mark was 75% and chance gives 50%. Those cases rest on seven slabs, and no other ligand or sort of surface was tested. With two or more ligands on the atom, one search alone can miss a far lower form. "], "members": [{"member": "CuCl₂(001)", "note": "[surface] + 2 Hacnac → [vacancy] + Cu(acnac)₂ + 2 HCl. HSE06-D3(BJ), RPBE and rev-vdW-DF2 are less sure here. Its own record lists a doubt.", "r²SCAN+rVV10": 3.01, "HSE06-D3(BJ)": 3.25, "rev-vdW-DF2": 2.57, "RPBE": 1.41}, {"member": "LaCl₃(10-10)", "note": "[surface] + 2 Hacnac → [vacancy] + LaCl(acnac)₂ + 2 HCl.", "r²SCAN+rVV10": 4.86, "HSE06-D3(BJ)": 5.01, "rev-vdW-DF2": 4.42, "RPBE": 2.44, "ωB97M-V": 5.17}, {"member": "MgCl₂(10-14)", "note": "[surface] + 2 Hacnac → [vacancy] + Mg(acnac)₂ + 2 HCl.", "r²SCAN+rVV10": 2.84, "HSE06-D3(BJ)": 2.99, "rev-vdW-DF2": 2.6, "RPBE": 1.74, "ωB97M-V": 2.85}, {"member": "MnCl₂(10-14)", "note": "[surface] + 2 Hacnac → [vacancy] + Mn(acnac)₂ + 2 HCl. In r²SCAN+rVV10 another spin of Mn(acnac)₂ lies within 0.3 eV, which the other methods didn't calculate and may prefer. The Mn ion's spin changes, on which methods differ much. Its own record lists a doubt.", "r²SCAN+rVV10": 3.01, "HSE06-D3(BJ)": 3.83, "rev-vdW-DF2": 2.14, "RPBE": 1.49, "ωB97M-V": 3.97}, {"member": "NiCl₂(10-14)", "note": "[surface] + 2 Hacnac → [vacancy] + Ni(acnac)₂ + 2 HCl. The Ni ion's spin changes, on which methods differ much.", "r²SCAN+rVV10": 2.38, "HSE06-D3(BJ)": 2.68, "rev-vdW-DF2": 1.49, "RPBE": 0.81, "ωB97M-V": 2.71}, {"member": "chlorinated monoclinic HfO₂(-111), with 9.2 Cl per nm²", "note": "[surface] + 2 Hacnac → [vacancy] + HfCl₂(acnac)₂ + 2 HCl. It starts from a rebuilt surface, 0.76 eV below the prepared one in r²SCAN+rVV10, in which the Hf atom has already come out onto the surface, 3.2 Å from its site, and has 5 Cl and 1 O as neighbours. Some O and Cl have also changed sites. Around the vacancy, 1 of the surface's own O has changed site. That state's energy includes this, on which the methods can differ much. Its own record lists a doubt.", "r²SCAN+rVV10": 1.57, "HSE06-D3(BJ)": 1.91, "rev-vdW-DF2": 1.31, "RPBE": 0.05, "ωB97M-V": 1.64}], "agreement": {"margin": 0.03, "all methods but RPBE": {"on_each_member's_sign": {"agree": 6, "disagree": 0}, "on_each_pair's_order": {"agree": 12, "disagree": 2, "too_close_to_tell": 1}}, "all methods": {"on_each_member's_sign": {"agree": 6, "disagree": 0}, "on_each_pair's_order": {"agree": 12, "disagree": 3}}, "HSE06-D3(BJ) against r²SCAN+rVV10": {"on_each_member's_sign": {"agree": 6, "disagree": 0}, "on_each_pair's_order": {"agree": 14, "disagree": 0, "too_close_to_tell": 1}, "mean_difference": 0.333, "mean_absolute_difference_as_percent_of_the_mean_size": 11.3, "mean_absolute_difference_in_changes_between_members_as_percent_of_their_mean_size": 21.5}, "rev-vdW-DF2 against r²SCAN+rVV10": {"on_each_member's_sign": {"agree": 6, "disagree": 0}, "on_each_pair's_order": {"agree": 12, "disagree": 1, "too_close_to_tell": 2}, "mean_difference": -0.523, "mean_absolute_difference_as_percent_of_the_mean_size": 17.8, "mean_absolute_difference_in_changes_between_members_as_percent_of_their_mean_size": 27.4}, "ωB97M-V against r²SCAN+rVV10": {"on_each_member's_sign": {"agree": 5, "disagree": 0}, "on_each_pair's_order": {"agree": 10, "disagree": 0}, "mean_difference": 0.336, "mean_absolute_difference_as_percent_of_the_mean_size": 11.5, "mean_absolute_difference_in_changes_between_members_as_percent_of_their_mean_size": 30.0}, "RPBE against r²SCAN+rVV10": {"on_each_member's_sign": {"agree": 6, "disagree": 0}, "on_each_pair's_order": {"agree": 12, "disagree": 2, "too_close_to_tell": 1}, "mean_difference": -1.62, "mean_absolute_difference_as_percent_of_the_mean_size": 55.1, "mean_absolute_difference_in_changes_between_members_as_percent_of_their_mean_size": 37.2}}}, {"quantity": "the energy of the whole removal from the bulk crystal, in eV", "methods_and_checks": ["A model of a step in thermal atomic layer etching. Materials and reagents are varied systematically, so this pair needn't be a known or workable etch. Each value is the energy of its equation's right side less the left, so a large positive one is a very unfavourable step. What isn't in square brackets is a gas. Each gas is the one written molecule, though some would condense or form dimers, as those of Al and Ga do strongly. Plane-wave PAW DFT, with no zero-point terms. Learned potentials proposed the structures, r²SCAN+rVV10 converged them, and any other method is a single point on those. RPBE has no dispersion term, so can put a state that dispersion binds, as it does a large adsorbed molecule, far too high. This sort missed our check against the temperatures at which chlorosilanes and TiCl₄ begin to etch fluoride powders, which tests only an order. Over 17 cases, the energy of an atom's whole removal from one flat face in r²SCAN+rVV10 put 28 of 38 like pairs (74%) in the measured order, where the mark was 75% and chance gives 50%. Those cases rest on seven slabs, and no other ligand or sort of surface was tested. With two or more ligands on the atom, one search alone can miss a far lower form. "], "members": [{"member": "CuCl₂(001)", "note": "[Cu's share of the crystal] + 2 Hacnac → Cu(acnac)₂ + 2 HCl. It doesn't depend on the face. Its own record lists a doubt.", "r²SCAN+rVV10": 1.45, "HSE06-D3(BJ)": 1.66, "rev-vdW-DF2": 1.34, "RPBE": 0.69}, {"member": "LaCl₃(10-10)", "note": "[La's share of the crystal] + 2 Hacnac → LaCl(acnac)₂ + 2 HCl. It doesn't depend on the face.", "r²SCAN+rVV10": 3.42, "HSE06-D3(BJ)": 3.56, "rev-vdW-DF2": 3.1, "RPBE": 1.73, "ωB97M-V": 3.53}, {"member": "MgCl₂(10-14)", "note": "[Mg's share of the crystal] + 2 Hacnac → Mg(acnac)₂ + 2 HCl. It doesn't depend on the face.", "r²SCAN+rVV10": 2.16, "HSE06-D3(BJ)": 2.3, "rev-vdW-DF2": 1.94, "RPBE": 1.28, "ωB97M-V": 2.16}, {"member": "MnCl₂(10-14)", "note": "[Mn's share of the crystal] + 2 Hacnac → Mn(acnac)₂ + 2 HCl. In r²SCAN+rVV10 another spin of Mn(acnac)₂ lies within 0.3 eV, which the other methods didn't calculate and may prefer. The Mn ion's spin changes, on which methods differ much. It doesn't depend on the face. Its own record lists a doubt.", "r²SCAN+rVV10": 2.5, "HSE06-D3(BJ)": 3.22, "rev-vdW-DF2": 1.73, "RPBE": 1.29, "ωB97M-V": 3.35}, {"member": "NiCl₂(10-14)", "note": "[Ni's share of the crystal] + 2 Hacnac → Ni(acnac)₂ + 2 HCl. The Ni ion's spin changes, on which methods differ much. It doesn't depend on the face.", "r²SCAN+rVV10": 1.57, "HSE06-D3(BJ)": 1.94, "rev-vdW-DF2": 0.77, "RPBE": 0.31, "ωB97M-V": 1.87}], "agreement": {"margin": 0.03, "all methods but RPBE": {"on_each_member's_sign": {"agree": 5, "disagree": 0}, "on_each_pair's_order": {"agree": 8, "disagree": 2}}, "all methods": {"on_each_member's_sign": {"agree": 5, "disagree": 0}, "on_each_pair's_order": {"agree": 8, "disagree": 2}}, "HSE06-D3(BJ) against r²SCAN+rVV10": {"on_each_member's_sign": {"agree": 5, "disagree": 0}, "on_each_pair's_order": {"agree": 10, "disagree": 0}, "mean_difference": 0.316, "mean_absolute_difference_as_percent_of_the_mean_size": 14.2, "mean_absolute_difference_in_changes_between_members_as_percent_of_their_mean_size": 28.5}, "rev-vdW-DF2 against r²SCAN+rVV10": {"on_each_member's_sign": {"agree": 5, "disagree": 0}, "on_each_pair's_order": {"agree": 8, "disagree": 2}, "mean_difference": -0.444, "mean_absolute_difference_as_percent_of_the_mean_size": 20.0, "mean_absolute_difference_in_changes_between_members_as_percent_of_their_mean_size": 39.6}, "ωB97M-V against r²SCAN+rVV10": {"on_each_member's_sign": {"agree": 4, "disagree": 0}, "on_each_pair's_order": {"agree": 6, "disagree": 0}, "mean_difference": 0.315, "mean_absolute_difference_as_percent_of_the_mean_size": 13.1, "mean_absolute_difference_in_changes_between_members_as_percent_of_their_mean_size": 46.5}, "RPBE against r²SCAN+rVV10": {"on_each_member's_sign": {"agree": 5, "disagree": 0}, "on_each_pair's_order": {"agree": 8, "disagree": 1, "too_close_to_tell": 1}, "mean_difference": -1.16, "mean_absolute_difference_as_percent_of_the_mean_size": 52.3, "mean_absolute_difference_in_changes_between_members_as_percent_of_their_mean_size": 46.0}}}]}